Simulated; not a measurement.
{"material": "amorphous SiO₂/largely crystalline HfO₂ with an oxide layer of 75% Te and 25% Dy", "family": "dipole layers between amorphous silica and largely crystalline hafnia", "design": {"dopant": "Te", "codopant": "Dy", "share": 25}, "added_cations_1e14_per_cm2": {"Dy": 1.81, "Te": 5.44}, "method": "Learned potentials made this structure. NEP89 quenched the two films, and PET-MAD relaxed them, and then, with every mass set to 25 u, melted the middle of the stack at 5000 K, held it at 3200 K for 4.5 ps, cooled it to 1400 K in 9 ps and then to 100 K, and relaxed it. r²SCAN in our DFT code at 500 eV (PAW, Γ point, dipole correction) then relaxed it for up to 12 steps, towards 0.12 eV/Å. Atoms tagged 0 stayed where the potentials put them, and those tagged 2 moved as one body. The undoped stacks' and crystalline oxides' values were calculated beforehand in our DFT code, with the same PAW files. A threshold shift is the vacuum step of a blank, which is the same stack with a layer of HfO₂, less this stack's. The learned potential is poor for open 4f shells, so it melted Y in place of Dy, and only the DFT relaxation tells the two apart. There Dy is trivalent, with its 4f electrons held in the core, so their levels are left out of the gap.", "check_against_measurements": "This method missed its check: for six elements, differences between mean shifts were 0.32 V off, where 0.25 was allowed and predicting no change gives 0.44. That supports a large change's direction, and not its size. The other quantities are unchecked. Measured with Dy alone, in other stacks: about −0.25 V from a 1 nm cap, of which an unknown share reached the interface (Van Elshocht et al., Journal of Vacuum Science and Technology B 27, 209, 2009). No measured shift was compared for Te.", "limits": "There is no silicon channel, gate metal or fixed charge, and the layer was put at the interface by hand. The potentials have no explicit long-range electrostatics. PET-MAD's energies favour large dipoles more than r²SCAN's do, so it probably exaggerates differences between layers. The slab's free faces can set its gap. The melt's height is fixed by an assumed volume for each oxide, which the added thickness mostly repeats.", "note": "This is one small glass. Its step scatters from glass to glass by 0.6 to 1.2 V, depending on the layer, so only the mean of many is a prediction. A state's shares are as our DFT code divides it among the atoms, and another division would give other shares.", "caution": "Some of these results are doubtful; see the notes after them.", "zero_of_the_shifts": "The blank only adds HfO₂ to HfO₂, which should shift nothing, yet its vacuum step lies 0.26 ± 0.05 V from that of the stack with no layer, for an unknown cause. So the zero of these shifts is unsure by about that much, and those from the blank were mostly more negative than the measured ones.", "threshold_shift_of_all_cells_V": {"mean": -0.775, "standard_error": 0.076, "cells": 127, "mean_from_the_stack_with_no_layer": -0.503}, "r2SCAN": {"vacuum_step_hafnia_less_silica_eV": -0.873, "slab_gap_eV": 3.124, "highest_filled_state_shares": {"Si": 0.01, "O": 0.84, "Hf": 0.03, "Te": 0.12, "Dy": 0.0}, "lowest_empty_state_shares": {"Si": 0.03, "O": 0.44, "Hf": 0.0, "Te": 0.52, "Dy": 0.0}, "threshold_shift_V": -0.821, "largest_force_left_eV_per_angstrom": 0.085, "dopants": {"Dy": {"effective_coordination_number": 4.59, "oxygen_bond_angstrom": 2.218, "share_of_its_oxygens_on_Si": 0.5, "share_of_its_oxygens_on_Hf": 0.5}, "Te": {"effective_coordination_number": 3.26, "oxygen_bond_angstrom": 1.921, "share_of_its_oxygens_on_Si": 0.45, "share_of_its_oxygens_on_Hf": 0.55}}, "Si_O_Si_bridges": 40, "oxygens_on_one_Si": 16, "O_O_bonds": 0}, "structure_from_the_learned_potentials": {"cell_angstrom": [10.5, 10.5, 30.0], "elements": "Si O O O O O Si O O O O O Si Si O Si O O O Si O O O Si O Si Si Si O O Si Si O Si Si Si O O O Si Si O Si O O Si O O O O O Si O Si O O O O Si O Si O Si O O O O O O O O O O O O O O O Hf Hf O O O O O Hf Hf Hf Hf O O O O O O O Hf O Hf Hf O Hf O Hf Hf O O O O O Hf O O O O O O Hf O O O Hf O O Hf Hf O Hf O O Hf O Hf Hf O Hf O O O O O O Hf Hf Te O Te O O O Te O O O Te O O O O O O Te O Te Dy O Dy", "tags": "11011111001111111000010010000111011000100000100000101010101000101110011111122212122121211121221121222221222111211212211212111112221221221112221111111111111111111111111", "positions_angstrom": [[0.631, 2.665, 11.524], [0.883, 6.927, 12.423], [5.498, 1.942, 7.842], [6.3, 4.463, 14.55], [8.721, 1.943, 14.886], [3.504, 7.967, 9.892], [2.491, 6.784, 9.469], [5.001, 8.669, 11.882], [8.62, 5.064, 6.743], [3.021, 6.167, 8.049], [2.549, 10.2, 11.741], [7.155, 5.265, 12.004], [5.006, 7.982, 10.428], [6.841, 5.619, 13.589], [2.533, 5.156, 13.368], [8.059, 9.122, 12.068], [5.659, 6.502, 10.398], [2.45, 4.68, 5.84], [6.457, 4.384, 8.071], [3.416, 8.642, 6.304], [3.221, 0.674, 7.482], [8.052, 5.826, 9.412], [1.993, 8.897, 7.099], [6.089, 3.212, 7.02], [4.169, 5.5, 16.076], [8.752, 9.887, 7.365], [2.376, 6.126, 6.534], [6.188, 8.374, 7.854], [5.011, 3.895, 6.017], [3.869, 1.414, 9.921], [1.609, 5.547, 12.066], [3.264, 1.06, 11.432], [9.232, 0.253, 6.065], [7.245, 6.296, 10.755], [5.63, 8.406, 13.352], [0.744, 7.982, 7.626], [3.233, 3.182, 7.835], [9.786, 8.64, 7.537], [1.055, 7.512, 9.158], [7.53, 5.58, 7.858], [8.826, 3.444, 6.644], [0.48, 1.343, 7.682], [0.002, 1.269, 6.123], [3.533, 9.895, 5.273], [2.456, 5.708, 10.662], [3.462, 3.5, 6.236], [7.404, 2.807, 6.172], [4.726, 8.61, 7.237], [8.807, 0.345, 8.684], [3.287, 2.171, 5.329], [7.168, 9.279, 17.583], [3.953, 1.818, 8.384], [10.181, 1.991, 12.67], [2.821, 0.724, 5.876], [0.617, 4.276, 11.683], [9.991, 2.781, 5.716], [2.202, 2.263, 11.727], [9.069, 2.975, 8.186], [0.84, 10.229, 16.367], [6.768, 6.92, 7.436], [9.789, 1.638, 8.743], [0.836, 6.633, 6.696], [8.855, 2.57, 13.413], [7.237, 9.408, 7.191], [8.937, 4.141, 13.447], [10.472, 2.044, 10.154], [9.186, 4.464, 16.104], [3.229, 7.18, 5.622], [1.272, 0.677, 5.362], [7.862, 7.721, 11.251], [7.11, 9.067, 13.396], [5.981, 8.789, 9.398], [0.919, 5.199, 20.891], [9.803, 0.366, 16.532], [9.125, 1.879, 21.126], [10.07, 5.254, 24.678], [2.013, 5.259, 24.717], [7.581, 3.511, 22.909], [3.447, 1.621, 17.735], [0.865, 0.004, 24.298], [8.754, 0.096, 19.124], [10.107, 3.503, 22.72], [2.014, 8.753, 24.717], [7.711, 2.283, 17.305], [4.814, 5.265, 24.659], [2.335, 8.583, 18.732], [3.445, 8.758, 23.182], [0.211, 3.313, 20.636], [3.001, 5.175, 17.88], [1.056, 8.644, 20.341], [4.816, 1.765, 24.66], [0.858, 9.192, 17.61], [10.107, 7.005, 22.721], [4.856, 7.01, 22.7], [3.715, 1.813, 21.13], [3.278, 10.373, 18.998], [8.698, 5.261, 23.205], [1.057, 9.674, 14.892], [8.697, 1.761, 23.204], [0.865, 7.006, 24.299], [7.583, 7.013, 22.909], [6.106, 0.013, 24.292], [4.815, 8.763, 24.656], [4.795, 6.806, 20.533], [0.866, 3.505, 24.299], [2.327, 0.005, 22.899], [4.855, 3.508, 22.704], [4.772, 1.216, 12.241], [2.811, 3.314, 18.853], [3.579, 5.206, 21.059], [6.107, 3.512, 24.292], [5.704, 6.815, 13.601], [5.267, 1.817, 19.086], [7.255, 5.263, 24.722], [0.987, 1.53, 20.203], [2.329, 3.508, 22.902], [10.07, 8.762, 24.676], [10.111, 0.159, 20.577], [7.679, 5.25, 18.215], [2.017, 1.755, 24.717], [9.996, 6.838, 16.1], [6.107, 7.013, 24.289], [8.799, 5.319, 21.021], [3.261, 8.688, 16.798], [7.896, 8.579, 19.345], [9.881, 5.73, 17.734], [3.886, 8.671, 20.994], [3.446, 1.758, 23.185], [7.257, 1.764, 24.727], [7.579, 0.015, 22.91], [4.434, 3.563, 20.305], [7.254, 8.764, 24.723], [3.445, 5.26, 23.184], [4.568, 0.07, 20.558], [2.326, 7.008, 22.898], [8.697, 8.764, 23.203], [8.996, 8.76, 21.1], [9.899, 3.905, 18.9], [4.701, 9.145, 14.471], [4.854, 0.011, 22.704], [10.074, 1.755, 24.673], [10.105, 0.002, 22.718], [0.043, 6.935, 20.689], [6.863, 0.624, 18.25], [5.049, 8.863, 16.388], [6.384, 10.118, 19.982], [9.807, 5.599, 14.608], [7.291, 10.342, 11.168], [6.488, 7.371, 19.842], [7.42, 2.09, 12.732], [9.525, 2.257, 16.591], [1.261, 6.199, 18.35], [9.554, 9.502, 12.306], [9.353, 7.172, 19.034], [6.42, 1.482, 11.278], [5.127, 0.225, 16.944], [1.895, 4.388, 16.16], [4.35, 2.868, 16.454], [3.636, 6.978, 18.862], [4.899, 4.67, 18.563], [6.091, 4.88, 20.771], [3.332, 4.16, 14.92], [8.133, 6.437, 14.236], [7.676, 4.288, 19.868], [1.044, 9.067, 12.874], [1.882, 0.986, 16.72], [6.151, 4.214, 16.717]]}, "structure_after_r2SCAN": {"cell_angstrom": [10.5, 10.5, 30.0], "elements": "Si O O O O O Si O O O O O Si Si O Si O O O Si O O O Si O Si Si Si O O Si Si O Si Si Si O O O Si Si O Si O O Si O O O O O Si O Si O O O O Si O Si O Si O O O O O O O O O O O O O O O Hf Hf O O O O O Hf Hf Hf Hf O O O O O O O Hf O Hf Hf O Hf O Hf Hf O O O O O Hf O O O O O O Hf O O O Hf O O Hf Hf O Hf O O Hf O Hf Hf O Hf O O O O O O Hf Hf Te O Te O O O Te O O O Te O O O O O O Te O Te Dy O Dy", "tags": "11011111001111111000010010000111011000100000100000101010101000101110011111122212122121211121221121222221222111211212211212111112221221221112221111111111111111111111111", "positions_angstrom": [[0.688, 2.568, 11.528], [1.025, 6.782, 12.46], [5.498, 1.942, 7.842], [6.385, 4.252, 14.489], [8.862, 1.537, 14.825], [3.534, 7.869, 9.952], [2.49, 6.734, 9.483], [5.086, 8.529, 11.913], [8.62, 5.064, 6.743], [3.021, 6.167, 8.049], [2.617, 10.103, 11.695], [7.291, 5.116, 11.945], [5.052, 7.872, 10.447], [6.994, 5.401, 13.555], [2.709, 4.953, 13.319], [8.156, 9.007, 12.042], [5.73, 6.404, 10.4], [2.45, 4.68, 5.84], [6.457, 4.384, 8.071], [3.416, 8.642, 6.304], [3.221, 0.674, 7.482], [8.114, 5.783, 9.379], [1.993, 8.897, 7.099], [6.089, 3.212, 7.02], [4.293, 5.095, 16.027], [8.752, 9.887, 7.365], [2.376, 6.126, 6.534], [6.188, 8.374, 7.854], [5.011, 3.895, 6.017], [3.902, 1.369, 9.903], [1.724, 5.401, 12.079], [3.324, 0.968, 11.404], [9.232, 0.253, 6.065], [7.321, 6.198, 10.743], [5.773, 8.222, 13.346], [0.744, 7.982, 7.626], [3.233, 3.182, 7.835], [9.786, 8.64, 7.537], [1.075, 7.502, 9.159], [7.53, 5.58, 7.858], [8.826, 3.444, 6.644], [0.48, 1.343, 7.682], [0.002, 1.269, 6.123], [3.533, 9.895, 5.273], [2.466, 5.593, 10.616], [3.462, 3.5, 6.236], [7.404, 2.807, 6.172], [4.726, 8.61, 7.237], [8.807, 0.345, 8.684], [3.287, 2.171, 5.329], [7.32, 8.77, 17.556], [3.953, 1.818, 8.384], [10.284, 1.837, 12.663], [2.821, 0.724, 5.876], [0.673, 4.168, 11.737], [9.991, 2.781, 5.716], [2.261, 2.171, 11.704], [9.069, 2.975, 8.186], [1.045, 9.782, 16.356], [6.768, 6.92, 7.436], [9.789, 1.638, 8.743], [0.836, 6.633, 6.696], [8.922, 2.308, 13.415], [7.237, 9.408, 7.191], [8.91, 3.882, 13.48], [10.484, 2.017, 10.152], [9.291, 4.053, 16.041], [3.229, 7.18, 5.622], [1.272, 0.677, 5.362], [7.951, 7.61, 11.23], [7.238, 8.921, 13.384], [5.977, 8.724, 9.409], [1.045, 4.662, 20.86], [10.007, -0.063, 16.49], [9.219, 1.322, 21.086], [10.197, 4.693, 24.642], [2.14, 4.699, 24.681], [7.708, 2.951, 22.873], [3.712, 1.138, 17.615], [0.992, -0.556, 24.262], [8.948, -0.45, 19.06], [10.234, 2.943, 22.684], [2.141, 8.192, 24.681], [7.922, 1.786, 17.255], [4.941, 4.705, 24.623], [2.564, 8.166, 18.74], [3.572, 8.198, 23.146], [0.3, 2.805, 20.623], [3.124, 4.649, 17.82], [1.21, 8.12, 20.3], [4.943, 1.204, 24.624], [1.085, 8.736, 17.588], [10.234, 6.445, 22.685], [4.983, 6.45, 22.664], [3.883, 1.27, 21.091], [3.492, 9.934, 18.966], [8.825, 4.701, 23.169], [1.237, 9.25, 14.869], [8.824, 1.201, 23.168], [0.992, 6.446, 24.263], [7.71, 6.453, 22.873], [6.233, -0.547, 24.256], [4.942, 8.202, 24.62], [4.912, 6.239, 20.474], [0.993, 2.944, 24.263], [2.454, -0.555, 22.863], [4.982, 2.948, 22.668], [4.836, 1.097, 12.194], [3.02, 2.767, 18.764], [3.715, 4.638, 21.023], [6.234, 2.952, 24.256], [5.882, 6.629, 13.547], [5.489, 1.359, 19.041], [7.382, 4.703, 24.686], [1.116, 1.034, 20.23], [2.456, 2.948, 22.866], [10.197, 8.201, 24.64], [10.261, -0.365, 20.55], [7.786, 4.723, 18.2], [2.144, 1.194, 24.681], [10.086, 6.42, 16.159], [6.234, 6.452, 24.253], [8.933, 4.688, 20.982], [3.543, 8.227, 16.851], [8.03, 8.051, 19.323], [9.97, 5.197, 17.731], [4.03, 8.145, 20.919], [3.573, 1.197, 23.149], [7.384, 1.204, 24.691], [7.706, -0.546, 22.874], [4.579, 3.013, 20.253], [7.382, 8.204, 24.687], [3.572, 4.7, 23.148], [4.757, -0.458, 20.539], [2.453, 6.448, 22.861], [8.824, 8.203, 23.167], [9.133, 8.218, 21.066], [9.958, 3.338, 18.868], [4.861, 8.9, 14.51], [4.981, -0.549, 22.667], [10.202, 1.195, 24.637], [10.232, -0.559, 22.682], [0.202, 6.415, 20.665], [7.075, 0.141, 18.235], [5.296, 8.411, 16.346], [6.583, 9.637, 19.96], [9.907, 5.285, 14.626], [7.34, 10.186, 11.135], [6.579, 6.879, 19.771], [7.486, 1.844, 12.734], [9.698, 1.808, 16.513], [1.348, 5.518, 18.297], [9.654, 9.407, 12.235], [9.478, 6.628, 19.037], [6.498, 1.33, 11.258], [5.366, -0.234, 16.912], [2.064, 3.9, 16.022], [4.558, 2.44, 16.344], [3.679, 6.44, 18.86], [5.038, 4.237, 18.517], [6.235, 4.349, 20.724], [3.498, 3.837, 14.793], [8.281, 6.196, 14.238], [7.79, 3.714, 19.813], [1.139, 8.909, 12.814], [2.105, 0.52, 16.674], [6.275, 3.811, 16.648]]}, "notes_on_the_results": {"known_limit": "Where our DFT code holds a lanthanide's 4f shell in the core, it uses pslibrary's PAW files with an added f projector. That projector was set by agreement with VASP, so a repeat in VASP isn't wholly independent. "}, "run_times": ["melt and quench of 2 cells with the learned potential PET-MAD, 64 runs (167 atoms): 2,079 to 9,464 s each on 4 vCPUs (AMD EPYC, Intel Xeon).", "r²SCAN relaxation in our DFT code, 127 runs (167 atoms): 166 to 764 s each on 16 vCPUs (AMD EPYC, Intel Xeon).", "HSE06 single point in our DFT code, 4 runs (167 atoms): 463 to 773 s each on 16 vCPUs (AMD EPYC)."]}